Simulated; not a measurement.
{"formula": "MoMnAs", "space_group": "F-43m", "property": "relaxed structure and formation energy", "method": {"name": "r²SCAN", "program": "dft", "known_error": "On compounds other than oxides and halides in our tests, it missed measured formation enthalpies by 0.06 eV per atom and volumes by 1.6% on average. Its competing phases and elements may have used any of our builds. Put on one zero, their energies agreed within 0.13 meV per atom in nine of ten, but about one magnetic run in fifty ended in another state."}, "notes": ["A learned potential took the relaxation's first steps, and DFT finished it. No distortion of lower symmetry was looked for, except any that an order of spins or orbitals brings, so the crystal may be unstable against one.", "The hull is built from a list of measured and predicted phases of these elements, in the same method. Most of those were relaxed by a learned potential and then loosely by DFT, which in a few left the potential's cell as it was.", "In our tests the cohesive energies of 22 transition metals missed by 0.4 eV per atom on average, and a compound carries its elements' errors in proportion.", "The states at the Fermi level are averaged over about 0.1 eV.", "The formation energy is relative to bcc Mo, antiferromagnetic δ-Mn (lower in r²SCAN than its usual form) and black As (not its usual form).", "Our list of phases has no other structure of this formula, so none was compared."], "structure": {"cell": {"a": 5.608}, "sites": [["Mo", "4a", 0, 0, 0], ["Mn", "4c", 0.25, 0.25, 0.25], ["As", "4b", 0.5, 0.5, 0.5]], "relaxed_in": "r²SCAN", "before_relaxation": {"source": "a calculated one from the Open Quantum Materials Database", "space_group": "F-43m", "cell": {"a": 5.642}, "sites": [["Mo", "4a", 0, 0, 0], ["Mn", "4c", 0.25, 0.25, 0.25], ["As", "4b", 0.5, 0.5, 0.5]]}}, "values": {"formation_energy_eV_per_atom": -0.097, "energy_above_hull_meV_per_atom": 221, "cohesive_energy_eV_per_atom": 4.01, "band_gap_eV": 0.0, "states_at_fermi_level_per_eV_per_atom": 0.13, "unenhanced_sommerfeld_coefficient_mJ_per_K2_per_mol_of_atoms": 0.31, "density_g_per_cm3": 8.5, "volume_Å3_per_atom": 14.7, "magnetic_order": "none", "dimensions_of_bonding": 3, "is_polar": false, "nearest_neighbours_Å": {"Mn–As": 2.43, "Mo–Mn": 2.43}, "neighbours": {"Mo": "4 Mn at 2.43 Å and 6 As at 2.80 Å", "Mn": "4 Mo at 2.43 Å and 4 As at 2.43 Å [MnAs₄ tetrahedron]", "As": "4 Mn at 2.43 Å and 6 Mo at 2.80 Å"}, "shortest_distances_of_other_pairs_Å": {"Mo–Mo": 3.97, "Mn–Mn": 3.97}, "lowest_mixture_of_other_formulas": [{"formula": "Mn3As2", "space_group": "Ibam", "share_of_atoms": 0.556, "formation_energy_eV_per_atom": -0.43, "structure_is_from": "our own calculations"}, {"formula": "Mo5As4", "space_group": "I4/m", "share_of_atoms": 0.25, "formation_energy_eV_per_atom": -0.315, "structure_is_from": "the Materials Project"}, {"formula": "Mo", "share_of_atoms": 0.194}], "energy_above_that_mixture_meV_per_atom": 221}, "notes_on_the_results": {"notes": ["Through its 6 As, Mo shares faces with 4 Mn, edges with 12 Mo, and corners with 6 Mo (Mo–As–Mo 180°) and 12 Mn. Through its 4 As, Mn shares faces with 4 Mo, and corners with 12 Mo and 12 Mn (Mn–As–Mn 109°).", "No lower state came from starting with parallel or opposed spins.", "It has no gap, as the valence and conduction bands overlap, by at least 0.44 eV."]}, "run_times": {"relaxation_and_ground_state": ["The learned potential PET-OMat, first guess at the structure, which DFT may not use (3 atoms): 7 s on 4 vCPUs (AMD EPYC).", "r²SCAN single point, 6 runs: from 6 s (3 atoms, 9×9×9 k-mesh, light settings) to 29 s (6 atoms, 432 k-points, spin-polarised, light settings) on 4 vCPUs (Intel Xeon), summing to 80 s.", "r²SCAN relaxation, 2 runs (3 atoms): 11 s (1,024 k-points, 5 steps) and 25 s (17×17×17 k-mesh, 4 steps) on 4 vCPUs (Intel Xeon).", "r²SCAN relaxation, 4 runs (6 atoms, 392 k-points, spin-polarised): from 11 s to 22 s (both of those: 7 steps) on 16 vCPUs, summing to 65 s.", "r²SCAN single point, 2 runs (3 atoms, spin-polarised, light settings): 18 s (9×9×9 k-mesh) and 24 s (864 k-points) on 4 vCPUs (Intel Xeon).", "r²SCAN single point with band energies, 3 runs (3 atoms, 1,024 k-points): from 7 s (bands at 6 k-points) to 29 s (bands at 515 k-points) on 4 vCPUs (Intel Xeon), summing to 51 s.", "Together these used 32 vCPU-minutes."]}}